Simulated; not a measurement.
{"formula": "La4BiPTe2", "space_group": "P2/m", "property": "optical response and colour of a metal", "method": {"name": "r²SCAN+rVV10", "program": "dft", "known_error": "In our tests on 21 metals, its reflectance near 633 nm missed the measured one by 4 percentage points in the median, but by 19 to 28 in copper, TiN and AuAl₂, and in an earlier test by 38 in VN."}, "notes": ["The spectrum is that of independent particles, without local fields or spin–orbit coupling. The free electrons' damping isn't calculated, but taken as 0.1 eV. The transitions between bands are smeared by 0.1 eV, and their lifetimes, which would smooth peaks and dips, are left out.", "A reflectance is a flat surface's at normal incidence, and the colour is that of its mirror reflection in daylight. They and ε are means over polarisations. The film is free-standing and has that mean ε, and the sunlight is AM1.5G. The sphere is far smaller than the wavelength, and a value for a range is a mean over photon energy.", "r²SCAN+rVV10 misplaces the f levels of La, so the transitions from or to them are unreliable.", "The lowest plasmon is taken as the first energy at which ε₁ rises through zero with an ε₂ under 2, or under 5 if that zero is sharp. The strongest peak of energy loss can lie far higher."], "structure": {"cell": {"a": 7.872, "b": 4.49, "c": 7.872, "beta": 109.02}, "sites": [["La", "2m", 0.2249, 0, 0.7255], ["La", "2n", 0.2355, 0.5, 0.2632], ["Bi", "1a", 0, 0, 0], ["P", "1f", 0, 0.5, 0.5], ["Te", "1e", 0.5, 0.5, 0], ["Te", "1g", 0.5, 0, 0.5]], "relaxed_in": "r²SCAN+rVV10", "starting_structure": "a calculated one from the Alexandria database"}, "values": {"unscreened_plasma_energy_of_free_electrons_eV": 3.14, "least_unscreened_plasma_energy_over_polarisations_eV": 2.91, "polarisation_of_plasmon_and_onset": "in the direction in which the crystal conducts best", "lowest_plasmon_eV": 1.28, "interband_onset_eV": null, "width_of_clear_window_above_plasmon_eV": 0.0, "reflectance_percent": {"450 nm": 32, "550 nm": 29, "633 nm": 27, "650 nm": 26}, "permittivity_at_633_nm": {"ε1": 8.0, "ε2": 4.5}, "interband_ε2": {"0.5 eV": 12, "0.75 eV": 8.9, "1 eV": 4.8, "1.25 eV": 2.2, "1.5 eV": 1.5, "2 eV": 4.6, "3 eV": 8.3, "5 eV": 8.7}, "colour_CIELAB": {"L*": 61, "a*": 0, "b*": -5, "C*": 5}, "sunlight_absorbed_by_an_opaque_piece_percent": 65, "daylight_through_a_10_nm_film_percent": 54, "width_of_hyperbolic_range_eV": 0.0, "absorption_of_a_small_sphere_in_water_um2_per_um3": {"400 to 700 nm": 9.3, "700 to 1350 nm": 13}, "mean_interband_ε2_from_800_to_2500_nm": 5.4}, "ground_state": {"method": "r²SCAN+rVV10", "program": "dft", "energy_above_hull_meV_per_atom": 32, "magnetic_order": "none"}, "notes_on_the_results": {"notes": ["The free electrons' plasma energy is 3.14 eV (3.3 along b, 3.2 at 3° from a and 2.9 nearly perpendicular to the ab plane). The plasmon is given for light polarised in the direction in which the crystal conducts best. With the transitions between bands, the lowest plasmon lies at 1.28 eV, where that polarisation's ε₁ rises through zero and ε₂, with the free electrons' part, is 1.8.", "Up to 8 eV, the mean ε₂ of the transitions between bands has a local peak of 10 at 4.4 eV. For light polarised in the direction in which the crystal conducts best, the ε₂ of the transitions between bands is already over 1 at 0.3 eV, the lowest energy that is looked at, so no onset is given. It is over 1 at the plasmon, so no clear window, in which it would stay under 1, opens there.", "Between 0.5 and 5 eV, a small sphere of it in water absorbs with its most prominent peak at 1.15 eV, where its cross-section for each volume is 34 μm² per μm³ and ε is −3.0 + 2.5i for the polarisation that absorbs most. By 5 eV that cross-section has risen further, to 44. The sphere's plasmon needs ε₁ near −3.5 and a small ε₂.", "From 5.69 eV to 5.78 eV, ε₁ is negative for one polarisation and positive for another. But to count as hyperbolic it has to be larger in size than ε₂ in both, and no such range is 0.05 eV wide. Within that stretch it comes nearest at 5.76 eV, where ε is −0.14 + 8.2i at 38° from a and 0.22 + 9.5i at 19° from c."]}, "run_times": {"this_property": ["r²SCAN+rVV10 single point with independent-particle optics (8 atoms, 240 k-points, 120-point k-mesh for the optics, 168 bands, k·p interpolation between the k-points): 46 s on 16 vCPUs (AMD EPYC)."]}}